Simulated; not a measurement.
{"formula": "C7H8N2OS2", "space_group": "P-1", "property": "orbital make-up of the electronic states", "method": {"name": "r²SCAN+rVV10, with Löwdin's projections of the states", "program": "our DFT code", "known_error": "In our tests on 61 crystals, our DFT code and VASP agreed within 0.05 eV on a centre and 1 point on a share nine times in ten, but another choice of orbitals often changes a share by 10 to 60% of itself, and typically moves a centre by 0.1 eV, or by 0.3 for an early metal's d and 0.7 for a metal's p."}, "notes": ["Our DFT code projects the states on free atoms' orbitals, made orthogonal by Löwdin's method, and our own script averages over energy, so counts and shares are approximate.", "A shell's centre is the mean energy of the middle 80% of its filled states, over all its element's atoms, and its marks are the means around their 10% and 90% points. Its count includes its share of the bonds, so a formally empty shell has one too.", "Energies are from the valence-band top, and states are counted down to −12 eV. A shell may have gaps between its marks, so its centre is a mean and needn't be a level. Weight in a distant band can pull a mark far out, and the centre too.", "The shares of the highest filled and the lowest empty state are means over any states that are degenerate with them. Those within 0.3 eV can differ, since a flatter band nearby can outweigh that state.", "The rest of the states lies in shells that aren't named, such as most elements' outer s, or in no orbital, as between the atoms."], "caution": "Some of these results are doubtful; see the notes after them.", "values": {"filled_shells": {"C 2p": {"electrons_per_atom": 2.7, "centre_eV": -5.66, "lower_mark_eV": -9.8, "upper_mark_eV": -1.8}, "H 1s": {"electrons_per_atom": 0.6, "centre_eV": -6.71, "lower_mark_eV": -10.3, "upper_mark_eV": -3.9}, "O 2p": {"electrons_per_atom": 4.1, "centre_eV": -6.08, "lower_mark_eV": -10.3, "upper_mark_eV": -2.8}, "N 2p": {"electrons_per_atom": 3.2, "centre_eV": -5.76, "lower_mark_eV": -10.2, "upper_mark_eV": -1.2}, "S 3p": {"electrons_per_atom": 4.1, "centre_eV": -2.56, "lower_mark_eV": -6.4, "upper_mark_eV": -0.6}}, "shares_within_0.3_eV_of_the_valence_band_top_percent": {"C 2p": 42, "S 3p": 32, "N 2p": 24, "O 2p": 1, "the rest": 1}, "shares_within_0.3_eV_of_the_conduction_band_bottom_percent": {"C 2p": 62, "N 2p": 15, "S 3p": 13, "O 2p": 4, "the rest": 5}, "shares_of_the_highest_filled_state_percent": {"S 3p": 39, "C 2p": 38, "N 2p": 22, "O 2p": 1, "the rest": 1}, "shares_of_the_lowest_empty_state_percent": {"C 2p": 63, "N 2p": 16, "S 3p": 12, "O 2p": 3, "the rest": 6}}, "structure": {"cell": {"a": 3.88, "b": 8.757, "c": 12.716, "alpha": 94.96, "beta": 92.26, "gamma": 98.97}, "sites": [["C", "2i", 0.0375, 0.4713, 0.1465], ["C", "2i", 0.1753, 0.8152, 0.5297], ["C", "2i", 0.2477, 0.1863, 0.1167], ["C", "2i", 0.3008, 0.6802, 0.505], ["C", "2i", 0.3116, 0.8176, 0.3646], ["C", "2i", 0.3498, 0.8792, 0.2654], ["C", "2i", 0.3888, 0.6809, 0.398], ["H", "2i", 0.0523, 0.4479, 0.7945], ["H", "2i", 0.0745, 0.8653, 0.6002], ["H", "2i", 0.1655, 0.5674, 0.9159], ["H", "2i", 0.2732, 0.5274, 0.1128], ["H", "2i", 0.3263, 0.5923, 0.5576], ["H", "2i", 0.4017, 0.9741, 0.0927], ["H", "2i", 0.4543, 0.8069, 0.2041], ["H", "2i", 0.4979, 0.5939, 0.3504], ["O", "2i", 0.1801, 0.8994, 0.4453], ["N", "2i", 0.2669, 0.0126, 0.2475], ["N", "2i", 0.3153, 0.0509, 0.1477], ["S", "2i", 0.1216, 0.3111, 0.2178], ["S", "2i", 0.2867, 0.2245, 0.991]], "relaxed_in": "r²SCAN+rVV10", "starting_structure": "a measured one from the Crystallography Open Database"}, "ground_state": {"method": "r²SCAN+rVV10", "program": "our DFT code", "energy_above_hull_meV_per_atom": 300, "magnetic_order": "none"}, "notes_on_the_results": {"notes": ["What a shell has below the lowest energy that is counted, as in the 2s bands of N, O and F, is left out, so its count can be short. That limit may run through a band here, so the marks and centres of H 1s, O 2p and N 2p may depend on it.", "The remaining notes are on the crystal's structure and ground state.", "Its volume ends 8% smaller than in the measured structure from which it began. The calculation leaves out thermal and zero-point expansion.", "In our tests on crystals of molecules, so narrow a gap in r²SCAN+rVV10 was typically 25 to 40% narrower than HSE06's, which may itself be too narrow."]}, "run_times": {"this_property": ["Our DFT code, r²SCAN+rVV10 single point with density of states (40 atoms, 63 k-points, 525-point k-mesh for the density of states): 85 s on 16 vCPUs (AMD EPYC)."]}}